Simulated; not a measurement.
{"formula": "Cu3(OH)2F4", "space_group": "P2_1/c", "property": "magnetic ground state among collinear orders", "method": {"name": "r²SCAN", "program": "dft", "known_error": "On insulators without a U in our tests, it told rightly whether a magnet has a net moment or is an antiferromagnet in 124 of 135, missed measured ordered moments by 0.4 μB on average, and gave an order to 9 of 22 that really have none. Its competing phases and elements may have used one too. Put on one zero, their energies agreed within 0.13 meV per atom in nine of ten, but about one magnetic run in fifty ended in another state."}, "notes": ["The moments are spins alone, and a site's is that within a sphere whose radius is about 0.4 of its atom's shortest bond.", "A label such as Cu1 counts that element's sites, in the structure's order."], "caution": "Some of these results are doubtful; see the notes after them.", "structure": {"cell": {"a": 5.537, "b": 4.802, "c": 9.802, "beta": 121.45}, "sites": [["Cu", "2a", 0, 0, 0], ["Cu", "4e", 0.3372, 0.0466, 0.8251], ["O", "4e", 0.3309, 0.1669, 0.0147], ["H", "4e", 0.3349, 0.1366, 0.5451], ["F", "4e", 0.045, 0.2021, 0.1823], ["F", "4e", 0.3275, 0.6362, 0.1501]], "relaxed_in": "r²SCAN", "starting_structure": "a measured one from the Crystallography Open Database"}, "values": {"magnetic_order": "ferrimagnetic", "kind_of_order_is_decided_in_this_method": false, "net_moment_μB_per_formula_unit": 1.0, "magnetisation_T": 0.1, "site_moments_μB": {"Cu1": -0.7, "Cu2": 0.72, "O": 0.03, "F2": 0.06}, "list_of_orders": [{"order": "spins opposed in all of the Cu2–Cu2 pairs at 2.97 Å, half of the Cu1–Cu2 pairs at 3.13 Å, all at 3.48 Å and half of the Cu2–Cu2 pairs at 3.99 Å", "energy_meV_per_magnetic_atom": -8.5}, {"order": "spins opposed in none of the Cu2–Cu2 pairs at 2.97 Å, half of the Cu1–Cu2 pairs at 3.13 Å, all at 3.48 Å and half of the Cu2–Cu2 pairs at 3.99 Å", "energy_meV_per_magnetic_atom": -8.4}, {"order": "spins opposed in all of the Cu2–Cu2 pairs at 2.97 Å, half of the Cu1–Cu2 pairs at 3.13 Å, all at 3.48 Å and none of the Cu2–Cu2 pairs at 3.99 Å", "energy_meV_per_magnetic_atom": -8.1}, {"order": "the ground state's order (spins opposed in none of the Cu2–Cu2 pairs at 2.97 Å, all of the Cu1–Cu2 pairs at 3.13 Å, all at 3.48 Å and none of the Cu2–Cu2 pairs at 3.99 Å)", "energy_meV_per_magnetic_atom": -7.6}, {"order": "parallel spins", "energy_meV_per_magnetic_atom": 0}]}, "ground_state": {"method": "r²SCAN", "program": "dft", "energy_above_hull_meV_per_atom": 0}, "notes_on_the_results": {"notes": ["By their coarse meshes of k-points, the list's energies can be several meV off.", "The magnetic order is undecided, since the lowest states are too close to rank with confidence. One of them has opposed spins and no net moment, and the values are for another. Spins are parallel out to 2.96 Å, and opposed in all of the Cu1–Cu2 pairs at 3.14 Å and in all at 3.49 Å.", "No state is clearly lower than this one, of those found from 22 collinear starts. The list's distances and energies, per Cu, are from rougher runs with fewer k-points, on the structure relaxed from parallel spins. With the two compared states relaxed and with the full k-points, this state lies 9.6 meV per Cu below parallel spins. The list leaves out further states, from −6.1 up.", "Without a U, the gap in r²SCAN of a compound with moments on an open d shell can be several times too narrow."]}}